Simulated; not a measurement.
{"formula": "Pb2Cu(OH)4Cl2", "space_group": "P4mm", "property": "magnetic ordering temperature, exchange couplings and magnons", "method": {"name": "r²SCAN+U+rVV10 (U = 3 eV on Cu) fit to collinear orders' energies, with a classical Monte Carlo", "program": "The DFT code and UppASD 6.0.2", "known_error": "Our tests had too few crystals with such spins to give its error."}, "notes": ["The couplings are from the energies of collinear orders, with the relaxed crystal held. 10 runs were made, in cells of up to 26 atoms. The k-meshes have 24 to 36 points.", "The magnons are from linear spin-wave theory without anisotropy.", "Without a U, this fit gave KCuF₃ five times its measured temperature, so with spins on Cu its temperatures may be far too high.", "The Curie–Weiss temperature is much rougher than an ordering temperature, and can have the wrong sign where couplings compete.", "A coupling's neighbours are the number of such pairs that an atom of its first site has, on average.", "With the same couplings, quantum spins S would have mean-field and Curie–Weiss temperatures (S + 1)/S times as large as these classical ones.", "With a U the couplings and magnons may still be too strong. Classical spins order too low, which can hide that in the temperature.", "The values leave out spin–orbit coupling.", "The remaining notes are on the crystal's structure and ground state.", "In our tests on ten oxides and oxychlorides of divalent Cu, the gap in r²SCAN with a U missed measured ones by 0.4 eV on average, and was from 1.0 too narrow to 0.4 too wide.", "r²SCAN+U+rVV10 can choose the wrong magnetic order, or give one to a crystal that really has none.", "Where Cu is beyond divalent, the gap and the moments can be false: r²SCAN with a U gave both to LaCuO₃, whose films are paramagnetic metals (Wang et al., arXiv:2504.07369, 2025)."], "caution": "Some of these results are doubtful; see the notes after them.", "values": {"neel_temperature_K": 11, "mean_field_temperature_K": 22, "curie_weiss_temperature_K": -23, "model_keeps_the_order": true, "magnon_bandwidth_meV": 11, "fastest_magnon_speed_km_per_s": 7.2, "slowest_magnon_speed_km_per_s": 0.64, "mean_spins_with_what_they_induce_μB": {"Cu": 1.0}, "chief_couplings": [{"pair": "Cu–Cu", "distance_Å": 5.44, "neighbours": 2, "spins": "opposed", "J_meV": -0.09}, {"pair": "Cu–Cu", "distance_Å": 5.85, "neighbours": 4, "spins": "opposed", "J_meV": -1.43}, {"pair": "Cu–Cu", "distance_Å": 7.99, "neighbours": 8, "spins": "parallel", "J_meV": -0.02}]}, "structure": {"cell": {"a": 5.846, "c": 5.44}, "sites": [["Pb", "2c", 0.5, 0, 0], ["Cu", "1a", 0, 0, 0.3027], ["O", "4d", 0.2352, 0.2352, 0.241], ["H", "4d", 0.3007, 0.3007, 0.3893], ["Cl", "1a", 0, 0, 0.7629], ["Cl", "1b", 0.5, 0.5, 0.6934]], "relaxed_in": "r²SCAN+U+rVV10 (U = 3 eV on Cu)", "starting_structure": "a measured one from the Crystallography Open Database"}, "ground_state": {"method": "r²SCAN+U+rVV10", "program": "dft", "energy_above_hull_meV_per_atom": 0, "magnetic_order": "antiferromagnetic"}, "notes_on_the_results": {"notes": ["They are fitted to E = −Σ J e·e over pairs of unit vectors, so a positive J favours parallel spins. There are 4 couplings, out to 8.3 Å, which take in those of longer bonds. Of the couplings, 1 is too small to tell from none, and taken as none. The fit misses the energies by 0.03 meV per spin, where those energies span 5.9 meV per spin.", "All of one atom's couplings add up to: Cu +5.75 meV. In such a sum each counts as positive where it favours this order. In the model, parallel spins lie 5.9 meV per spin above this order, with the structure held.", "In the model this order is stable against every small turn, so no spiral, canting or other order lies lower.", "In one direction its order has next to no stiffness, since its layers or chains are hardly coupled or since couplings cancel, and a lone layer or chain of such spins never quite orders. So the Monte Carlo's figure is only an estimate: the temperature at which the order spreads across the finite sample that was simulated, or across one of its layers. Whether and where the real crystal orders would depend on its anisotropy and on quantum fluctuations, which are left out."]}, "run_times": {"this_property": ["r²SCAN+U+rVV10 single point, 8 runs (26 atoms, spin-polarised): from 21 s (3×3×3 k-mesh) to 53 s (24 k-points) on 4 vCPUs (AMD EPYC), summing to 4.2 min.", "r²SCAN+U+rVV10 single point, 2 runs (26 atoms, 32 k-points, spin-polarised): 12 to 13 s each on 16 vCPUs (AMD EPYC).", "UppASD, classical Heisenberg Monte Carlo temperature scan with the model's ground state and spin waves (2 spins and 14 couplings per cell, supercells of some thousands of spins): 38 s on 16 vCPUs (AMD EPYC).", "Together these used 34 vCPU-minutes."]}}